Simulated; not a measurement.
{"formula": "Li5Mn6O12", "space_group": "P1", "property": "altermagnetism and spin splitting", "method": {"name": "r²SCAN+U (U = 1.7 eV on Mn)", "program": "dft", "known_error": "Its classing of a given order agreed with a second analysis for all 137 antiferromagnets in our tests, so it is as sure as the calculated order and structure."}, "notes": ["The remaining notes are on the crystal's structure and ground state.", "In our tests on oxides, the gap in r²SCAN with a U missed measured ones by 0.5 eV on average, and was about as often too wide as too narrow.", "r²SCAN+U can choose the wrong magnetic order, or give one to a crystal that really has none."], "structure": {"cell": {"a": 6.075, "b": 6.444, "c": 6.423, "alpha": 98, "beta": 104.01, "gamma": 111.34}, "sites": [["Li", "1a", 0, 0, 0], ["Li", "1a", 0.0126, 0.3473, 0.3407], ["Li", "1a", 0.5014, 0.3488, 0.3429], ["Li", "1a", 0.5192, 0.9973, 0.9895], ["Li", "1a", 0.9621, 0.656, 0.6681], ["Mn", "1a", 0.2581, 0.5118, 0.9997], ["Mn", "1a", 0.2659, 0.1837, 0.6692], ["Mn", "1a", 0.2706, 0.8467, 0.3364], ["Mn", "1a", 0.7628, 0.8399, 0.3438], ["Mn", "1a", 0.7617, 0.1724, 0.6725], ["Mn", "1a", 0.7578, 0.509, 0.0073], ["O", "1a", 0.0901, 0.3872, 0.6801], ["O", "1a", 0.1514, 0.7582, 0.0163], ["O", "1a", 0.1597, 0.093, 0.3532], ["O", "1a", 0.3671, 0.5959, 0.3121], ["O", "1a", 0.3742, 0.2701, 0.9855], ["O", "1a", 0.4267, 0.9714, 0.6579], ["O", "1a", 0.6564, 0.7569, 0.0299], ["O", "1a", 0.6576, 0.4144, 0.687], ["O", "1a", 0.6579, 0.0906, 0.3586], ["O", "1a", 0.8645, 0.2582, 0.9873], ["O", "1a", 0.8775, 0.5979, 0.3284], ["O", "1a", 0.8905, 0.9415, 0.6606]], "relaxed_in": "r²SCAN+U (U = 1.7 eV on Mn)", "starting_structure": "a calculated one from the Materials Project"}, "values": {"is_altermagnet": false, "largest_spin_moment_within_a_sphere_μB": 3.3}, "ground_state": {"method": "r²SCAN+U", "program": "dft", "energy_above_hull_meV_per_atom": 38, "magnetic_order": "antiferromagnetic"}, "notes_on_the_results": {"notes": ["In the calculated order, spins are opposed in all of the Mn4–Mn5 pairs at 2.79 Å and in all of the Mn1–Mn3 pairs at 2.80 Å. An element's sites are numbered as they come in the structure. The real crystal's pattern can be another.", "It isn't an altermagnet, since a translation takes one spin's atoms to the other's, which makes the two spins' bands the same at every k-point. None of the orders that were searched is one."]}}